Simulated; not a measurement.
{"formula": "Bi2InRhO6", "space_group": "P2_1/c", "property": "electric field gradients and quadrupole couplings", "method": {"name": "r²SCAN", "program": "dft", "known_error": "In our tests on 74 crystals, 83 quadrupole couplings of various elements lay typically 10% from the measured ones, and within 25% four times in five, though small ones can be far off."}, "notes": ["The gradients are for atoms at rest. Vzz is the tensor's principal value of largest size. A coupling is the size of eQVzz/h, for the isotope's tabulated quadrupole moment Q (Stone, IAEA, INDC(NDS)-0833, 2021, and for Bi arXiv:2503.19488). A site's number counts its element's sites in the structure's order. The gradients are calculated with harder PAW data than usual, which can change the gradients at elements other than Bi by about a tenth.", "Spin–orbit coupling is left out, which can move the gradients at and beside Bi and In. In our tests it moved some heavy elements' by next to nothing, and Bi's in Bi₂Se₃ by over half.", "The remaining notes are on the crystal's structure and ground state.", "The gap of an oxide of Zn, Cd, In or tetravalent Sn in r²SCAN is often half the real one."], "caution": "Some of these results are doubtful; see the notes after them.", "structure": {"cell": {"a": 5.552, "b": 5.931, "c": 9.597, "beta": 123.67}, "sites": [["Bi", "4e", 0.2384, 0.062, 0.7284], ["In", "2a", 0, 0, 0], ["Rh", "2d", 0.5, 0, 0.5], ["O", "4e", 0.1496, 0.0494, 0.2599], ["O", "4e", 0.2007, 0.6708, 0.024], ["O", "4e", 0.3653, 0.2222, 0.0715]], "relaxed_in": "r²SCAN", "starting_structure": "a calculated one from the Alexandria database"}, "values": {"sites": {"Bi": {"Vzz_1e21_V_per_m2": 13.5, "asymmetry": 0.85, "Vzz_axis": "at 39° to its shortest bond (to O)", "isotope": "209Bi", "quadrupole_coupling_size_MHz": 138, "highest_NQR_line_MHz": 21.5}, "In": {"Vzz_1e21_V_per_m2": -7.07, "asymmetry": 0.68, "isotope": "115In", "quadrupole_coupling_size_MHz": 132, "highest_NQR_line_MHz": 21.2}, "Rh": {"Vzz_1e21_V_per_m2": 2.08, "asymmetry": 0.33}, "O1": {"Vzz_1e21_V_per_m2": 5.68, "asymmetry": 0.64, "isotope": "17O", "quadrupole_coupling_size_MHz": 3.52, "highest_NQR_line_MHz": 0.987}, "O2": {"Vzz_1e21_V_per_m2": 4.99, "asymmetry": 0.32, "isotope": "17O", "quadrupole_coupling_size_MHz": 3.09, "highest_NQR_line_MHz": 0.909}, "O3": {"Vzz_1e21_V_per_m2": 7.42, "asymmetry": 0.44, "isotope": "17O", "quadrupole_coupling_size_MHz": 4.59, "highest_NQR_line_MHz": 1.33}}}, "ground_state": {"method": "r²SCAN", "program": "dft", "energy_above_hull_meV_per_atom": 45, "magnetic_order": "none"}, "notes_on_the_results": {"notes": ["By Löwdin's projections, Bi's p orbital along the axis of Vzz holds 0.52 electrons, and the two across it 0.56 each on average. These counts move charge from anions to cations, so they compare only between sites with like neighbours, and to about 0.03 electron. In our tests an imbalance of under 0.2 electron followed the gradient poorly.", "Where the asymmetry is near 1, Vzz's sign and axis say little."]}, "run_times": {"this_property": ["r²SCAN single point with electric field gradients (20 atoms, 150 k-points, 800 eV cutoff): 25 s on 16 vCPUs (AMD EPYC).", "r²SCAN single point (20 atoms, 150 k-points): 14 s on 16 vCPUs (AMD EPYC).", "Together these used 10 vCPU-minutes."]}}